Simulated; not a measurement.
{"formula": "C9H13NO2S", "space_group": "P2_1", "property": "band gap", "method": {"name": "HSE06, without phonons or spin–orbit coupling, but for the values that name the coupling", "program": "dft", "known_error": "In our tests on crystals of molecules or rare-gas atoms, HSE06's gap was 2 to 4.6 eV narrower than our G₀W₀'s and 3.8 narrower than one measured band gap, though 0.3 above one edge of absorption."}, "notes": ["Coordinates of k are in the reciprocal axes of the conventional cell."], "values": {"band_gap_eV": 5.03, "gap_type": "direct", "valence_top_at": "zone-boundary point k = (0.5, 0, 0)", "conduction_bottom_at": "zone-boundary point k = (0.5, 0, 0)", "least_direct_gap_eV": 5.03, "band_gap_with_spin_orbit_eV": 5.03}, "structure": {"cell": {"a": 8.011, "b": 5.709, "c": 10.132, "beta": 96.43}, "sites": [["C", "2a", 0.1002, 0.0016, 0.3452], ["C", "2a", 0.1403, 0.0701, 0.4765], ["C", "2a", 0.1521, 0.7828, 0.3048], ["C", "2a", 0.2351, 0.928, 0.568], ["C", "2a", 0.2492, 0.6393, 0.3944], ["C", "2a", 0.2715, 1, 0.7105], ["C", "2a", 0.2929, 0.7117, 0.525], ["C", "2a", 0.3695, 0.833, 0.0557], ["C", "2a", 0.3984, 0.558, 0.6207], ["H", "2a", 0.0115, 0.8197, 0.1233], ["H", "2a", 0.0274, 0.1156, 0.2752], ["H", "2a", 0.0956, 0.2379, 0.5083], ["H", "2a", 0.2196, 0.1726, 0.7267], ["H", "2a", 0.2156, 0.8765, 0.7756], ["H", "2a", 0.2879, 0.4683, 0.3631], ["H", "2a", 0.3, -0.0104, 0.0211], ["H", "2a", 0.3376, 0.5319, 0.7111], ["H", "2a", 0.4066, 0.0027, 0.7425], ["H", "2a", 0.4205, 0.3876, 0.5776], ["H", "2a", 0.4545, 0.7783, 0.9847], ["H", "2a", 0.4383, 0.8644, 0.1531], ["H", "2a", 0.5208, 0.6384, 0.6515], ["O", "2a", 0.1223, 0.5771, 0.9458], ["O", "2a", 0.3123, 0.4059, 0.1309], ["N", "2a", 0.0949, 0.706, 0.1733], ["S", "2a", 0.2237, 0.6061, 0.0722]], "relaxed_in": "r²SCAN+rVV10", "starting_structure": "a measured one from the Crystallography Open Database"}, "ground_state": {"method": "r²SCAN+rVV10", "program": "dft", "energy_above_hull_meV_per_atom": 155, "band_gap_eV": 4.24, "magnetic_order": "none"}, "notes_on_the_results": {"notes": ["Spin–orbit coupling doesn't change the gap in r²SCAN on this structure, and so is taken not to change HSE06's.", "The remaining notes are on the crystal's structure and ground state.", "Its volume ends 8% smaller than in the measured structure from which it began. The calculation leaves out thermal and zero-point expansion."]}, "run_times": {"this_property": ["HSE06 single point with band energies (52 atoms, 18 k-points, bands at 6 k-points): 25 s on 16 vCPUs (AMD EPYC).", "r²SCAN single point, 2 runs (52 atoms): 6 s (24 k-points) and 18 s (90 k-points) on 16 vCPUs.", "r²SCAN single point with band energies, 2 runs (52 atoms, 24 k-points): 13 s (bands at 20 k-points) and 17 s (bands at 73 k-points) on 16 vCPUs (AMD EPYC).", "r²SCAN+SOC single point with band energies (52 atoms, 24 k-points, with a search for the band edges over many further k-points): 88 s on 16 vCPUs (AMD EPYC).", "Together these used 45 vCPU-minutes.", "Of these, the runs added for a study of the band edges with spin–orbit coupling (methods run: r²SCAN, r²SCAN+SOC) used 38 vCPU-minutes.", "A calculation may also rest on runs that weren't added for it."]}}